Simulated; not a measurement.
{"formula": "FePdSb4", "space_group": "P2/m", "property": "electric field gradients and quadrupole couplings", "method": {"name": "r²SCAN", "program": "our DFT code", "known_error": "In our tests on 74 crystals, none a known magnet or with a U, 83 quadrupole couplings lay typically 10% from the measured ones, but small ones can be far off, and in four salts with nearly degenerate d orbitals Fe's Mössbauer splittings were mostly 1.6 to 3 times too large."}, "notes": ["The gradients are for atoms at rest. Vzz is the tensor's principal value of largest size. A coupling is the size of eQVzz/h, for the isotope's tabulated quadrupole moment Q (Stone, IAEA, INDC(NDS)-0833, 2021). A site's number counts its element's sites in the structure's order.", "Spin–orbit coupling is left out, which can move the gradients at and beside Sb. In our tests it moved some heavy elements' by next to nothing, and Bi's in Bi₂Se₃ by over half.", "The gradient at Pd is what is left of large parts that cancel. In our repeats of gradients over 0.3 × 10²¹ V/m² that passed our other checks, our DFT code's and VASP's sizes differed by over a quarter at 3 of 36 sites of Pd and 12 of 55 of Pt.", "The gradients are those of the magnetic state, whose order, uneven filling of the orbitals or slight distortion can give a site a gradient or an asymmetry that the structure's symmetry forbids. Where it makes a site's atoms differ, the largest is given. An NQR line leaves out the hyperfine field of that order, which would split it.", "The remaining notes are on the crystal's structure and ground state.", "r²SCAN puts the magnetic metals Cr, Fe and Co too low in energy beside many of their compounds, so one that has been made can seem unstable, most of all where that element is among its competing phases.", "r²SCAN can give a metal moments that are too large, or that the real one lacks, and can choose the wrong order."], "caution": "Some of these results are doubtful; see the notes after them.", "values": {"sites": {"Fe": {"Vzz_1e21_V_per_m2": -7.75, "asymmetry": 0.79}, "Pd": {"Vzz_1e21_V_per_m2": -3.92, "asymmetry": 0.96, "isotope": "105Pd", "quadrupole_coupling_size_MHz": 62.6, "highest_NQR_line_MHz": 16.7}, "Sb1": {"Vzz_1e21_V_per_m2": -20.0, "asymmetry": 0.5, "Vzz_axis": "towards a neighbouring Fe", "isotope": "121Sb", "quadrupole_coupling_size_MHz": 262, "highest_NQR_line_MHz": 75.4}, "Sb2": {"Vzz_1e21_V_per_m2": -12.5, "asymmetry": 0.7, "Vzz_axis": "at 45° to its shortest bond (to Fe)", "isotope": "121Sb", "quadrupole_coupling_size_MHz": 164, "highest_NQR_line_MHz": 45.7}}}, "structure": {"cell": {"a": 5.642, "b": 3.571, "c": 6.568, "beta": 89.73}, "sites": [["Fe", "1a", 0, 0, 0], ["Pd", "1h", 0.5, 0.5, 0.5], ["Sb", "2m", 0.1854, 0, 0.6484], ["Sb", "2n", 0.294, 0.5, 0.1304]], "relaxed_in": "r²SCAN", "starting_structure": "a calculated one, made by putting other elements into a structure from the Materials Project or the Crystallography Open Database and relaxing it with the learned potential PET-OMat"}, "ground_state": {"method": "r²SCAN", "program": "our DFT code", "energy_above_hull_meV_per_atom": 35, "magnetic_order": "antiferromagnetic"}, "notes_on_the_results": {"notes": ["By Löwdin's projections, Sb1's p orbital along the axis of Vzz holds 1.21 electrons, and the two across it 1.04 each on average; Sb2's p orbital along the axis of Vzz holds 1.21 electrons, and the two across it 1.08 each on average. These counts move charge from anions to cations, so they compare only between sites with like neighbours, and to about 0.03 electron. In our tests an imbalance of under 0.2 electron followed the gradient poorly.", "At Fe and Pd, a coarser mesh of k-points may change the gradient by up to a quarter, or by 0.04 × 10²¹ V/m² where it is small.", "Where the asymmetry is near 1, Vzz's sign and axis say little."]}, "run_times": {"this_property": ["Our DFT code, r²SCAN single point with electric field gradients, 2 runs (12 atoms, spin-polarised): 27 s (330 k-points) and 2.3 min (720 k-points) on 16 vCPUs.", "Our DFT code, r²SCAN single point (12 atoms, 330 k-points, spin-polarised): 44 s on 16 vCPUs (AMD EPYC).", "Together these used 56 vCPU-minutes."]}}